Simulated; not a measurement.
{"formula": "Ag2AuAsTe4", "space_group": "P2/m", "property": "orbital make-up of the electronic states", "method": {"name": "r²SCAN+rVV10, with Löwdin's projections of the states", "program": "our DFT code", "known_error": "In our tests on 61 crystals, our DFT code and VASP agreed within 0.05 eV on a centre and 1 point on a share nine times in ten, but another choice of orbitals often changes a share by 10 to 60% of itself, and typically moves a centre by 0.1 eV, or by 0.3 for an early metal's d and 0.7 for a metal's p."}, "notes": ["Our DFT code projects the states on free atoms' orbitals, made orthogonal by Löwdin's method, and our own script averages over energy, so counts and shares are approximate.", "A shell's centre is the mean energy of the middle 80% of its filled states, over all its element's atoms, and its marks are the means around their 10% and 90% points. Its count includes its share of the bonds, so a formally empty shell has one too.", "Energies are from the Fermi level, and states are counted down to −12 eV, or −17 for As 4s, As 4p, Te 5s and Te 5p. A shell may have gaps between its marks, so its centre is a mean and needn't be a level. Weight in a distant band can pull a mark far out, and the centre too.", "Densities of states are of both spins, and are converged to about 5%, except beside narrow peaks and in dips. Those at the Fermi level are averaged over about 0.1 eV, so beside a steep edge they take in its tail.", "The rest of the states lies in shells that aren't named, such as most elements' outer s, or in no orbital, as between the atoms. Most metals' empty p shells aren't projected on, so their neighbours' counts and shares take in part of that weight.", "These states are calculated without spin–orbit coupling, which would split Au 5d and Te 5p."], "structure": {"cell": {"a": 7.258, "b": 4.078, "c": 7.296, "beta": 110.95}, "sites": [["Ag", "1a", 0, 0, 0], ["Ag", "1e", 0.5, 0.5, 0], ["Au", "1f", 0, 0.5, 0.5], ["As", "1g", 0.5, 0, 0.5], ["Te", "2m", 0.2247, 0, 0.7138], ["Te", "2n", 0.2761, 0.5, 0.227]], "relaxed_in": "r²SCAN+rVV10", "starting_structure": "a calculated one from the Alexandria database"}, "values": {"filled_shells": {"Ag 4d": {"electrons_per_atom": 9.8, "centre_eV": -4.51, "lower_mark_eV": -5.4, "upper_mark_eV": -3.3}, "Au 5d": {"electrons_per_atom": 9.6, "centre_eV": -4.77, "lower_mark_eV": -6.1, "upper_mark_eV": -3.1}, "As 4s": {"electrons_per_atom": 1.9, "centre_eV": -10.78, "lower_mark_eV": -13.5, "upper_mark_eV": -3.5}, "As 4p": {"electrons_per_atom": 3.0, "centre_eV": -4.01, "lower_mark_eV": -9.2, "upper_mark_eV": -1.5}, "Te 5s": {"electrons_per_atom": 1.9, "centre_eV": -11.55, "lower_mark_eV": -12.9, "upper_mark_eV": -6.6}, "Te 5p": {"electrons_per_atom": 4.3, "centre_eV": -3.19, "lower_mark_eV": -6.0, "upper_mark_eV": -0.8}}, "states_at_the_fermi_level_per_eV_per_atom": 0.24, "mean_states_per_eV_per_atom_in_ranges_from_the_fermi_level": {"−1.5 to 0 eV": 0.5, "−0.3 to 0 eV": 0.26, "0 to 0.3 eV": 0.23, "0 to 1.5 eV": 0.34}, "shares_at_the_fermi_level_percent": {"Te 5p": 67, "Ag 4d": 7, "Au 5d": 6, "As 4p": 6, "As 4s": 3, "Te 5s": 2, "the rest": 9}, "states_at_the_fermi_level_per_eV_per_atom_of_its_element": {"Ag 4d": 0.063, "Au 5d": 0.12, "As 4s": 0.056, "As 4p": 0.12, "Te 5s": 0.011, "Te 5p": 0.32}}, "ground_state": {"method": "r²SCAN+rVV10", "program": "our DFT code", "energy_above_hull_meV_per_atom": 39, "magnetic_order": "none"}, "notes_on_the_results": {"notes": ["Within 1.5 eV of the Fermi level the density of states, per eV and atom and averaged over about 0.1 eV, is highest (0.67) at −1.35 eV. Within 1.5 eV of the Fermi level it is lowest (0.22) at +0.10 eV."]}, "run_times": {"this_property": ["Our DFT code, r²SCAN+rVV10 single point with density of states (8 atoms, 270 k-points, 1,600-point k-mesh for the density of states): 37 s on 16 vCPUs (AMD EPYC)."]}}